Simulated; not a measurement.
{"formula": "KPb2Cl5", "space_group": "P2_1/c", "property": "the elastic constants, and the bulk, shear and Young's moduli, in a hybrid", "method": {"name": "small strains in a hybrid, starting from the crystal as relaxed in HSEsol", "program": "dft", "run_in": "HSEsol", "as_run": ["The DFT code strained the relaxed crystal in HSEsol. Its stresses are corrected for a coarse k-mesh by runs of r²SCAN."], "in_general": "The crystal is strained slightly along each independent direction, in the hybrid that relaxed it and its own magnetic order. Each cell's atoms are relaxed on a coarse k-mesh, and r²SCAN's change of stress on a fine one corrects for that, except in a magnetic or correlated insulator, or where a strain nearly closes r²SCAN's gap. The moduli are Hill's means at 0 K. The DFT code relaxes the crystal and each strained cell's atoms, and gives the stresses. Our own scripts combine them and fit the constants."}, "notes": ["The DFT code strained the relaxed crystal in HSEsol. Its stresses are corrected for a coarse k-mesh by runs of r²SCAN."], "structure": {"cell": {"a": 8.771, "b": 7.875, "c": 12.449, "beta": 89.98}, "sites": [["K", "4e", 0.0094, 0.0453, 0.3288], ["Pb", "4e", 0.246, 0.5671, 0.4942], ["Pb", "4e", 0.5083, 0.005, 0.3243], ["Cl", "4e", 0.0403, 0.1735, 0.0856], ["Cl", "4e", 0.267, 0.6912, 0.72], ["Cl", "4e", 0.2721, 0.1557, 0.8131], ["Cl", "4e", 0.2776, 0.542, 0.9982], ["Cl", "4e", 0.4573, 0.1646, 0.1005]], "relaxed_in": "HSEsol", "starting_structure": "a measured one from the Crystallography Open Database"}, "values": {"bulk_modulus_in_GPa": 25, "shear_modulus_in_GPa": 12, "Young's_modulus_in_GPa": 31}, "notes_on_the_results": {"notes": ["Elastic constants in GPa (atoms relaxed under strains of about 1%, x along a and y in the plane of a and b): C₁₁ = 45.4, C₁₂ = 19.2, C₁₃ = 20.7, C₂₂ = 35.2, C₂₃ = 15.8, C₃₃ = 39.8, C₄₄ = 12.7, C₅₅ = 12.3, C₆₆ = 14.9, C₁₅ = 0.8, C₂₅ = 0.3, C₃₅ = 0.3, C₄₆ = 0.1.", "A polycrystal, by Hill's mean: bulk modulus 25.4 GPa, shear modulus 12.2 GPa, Young's modulus 31.5 GPa, Poisson's ratio 0.29.", "Held at the hybrid's lattice and not its own, and with its atoms relaxed, r²SCAN gives a bulk modulus of 30.6 GPa and a shear modulus of 13.5 GPa."]}, "run_times": {"this_calculation": ["r²SCAN relaxation in a fixed cell for the elastic constants, 9 runs (32 atoms, 24 k-points): from 56 s (6 steps) to 3.0 min (7 steps) on 16 vCPUs, summing to 13 min.", "HSEsol relaxation in a fixed cell for the elastic constants, 8 runs (32 atoms, 4 k-points): from 3.8 min (2 steps) to 22 min (5 steps) on 16 vCPUs, summing to 79 min.", "r²SCAN single point for the elastic constants, 8 runs (32 atoms, 4 k-points): 10 to 21 s each on 4 vCPUs, summing to 2.6 min.", "r²SCAN single point for the elastic constants, 8 runs (32 atoms, 24 k-points): 7 to 16 s each on 16 vCPUs, summing to 77 s.", "Together these used 25 vCPU-hours."]}}